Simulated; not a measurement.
{"formula": "KFeTiSe3", "space_group": "P2_1/m", "property": "Bader charges", "method": {"name": "r²SCAN, with Bader's analysis of the density", "program": "our DFT code", "known_error": "In our tests on over 100 crystals, our DFT code's and VASP's mean charges of an element differed by 0.01 e in the median, and by about 0.3 e at most, in perchlorates, where our DFT code's match a calculation with all the electrons."}, "notes": ["Sites are numbered by element in the order of the structure's list, and are given only where an element's atoms differ by 0.05 e or more.", "A Bader charge is not an oxidation state: in a salt it's usually smaller, and in an alloy it also counts how the atoms share the space.", "Our own script averages the atoms' charges, and gives any maximum of the density on a bond between two like atoms of a non-metal or metalloid to those atoms.", "Electrons between the atoms, as in an electride, count as an atom's unless the density has a maximum there.", "The remaining notes are on the crystal's structure and ground state.", "Without a U, r²SCAN can turn an insulating sulfide or selenide with moments into a metal, as r²SCAN did GaV₄S₈ in our tests, though most such metals had no gap in HSE06 either.", "r²SCAN can give a metal moments that are too large, or that the real one lacks, and can choose the wrong order.", "r²SCAN puts the magnetic metals Cr, Fe and Co too low in energy beside many of their compounds, so this crystal's energy above the hull may be too high."], "caution": "The crystal's structure or ground state is in some doubt; see the notes after the results.", "values": {"mean_charges_e": {"K": 0.82, "Fe": 0.73, "Ti": 1.65, "Se": -1.07}, "charges_of_unlike_sites_e": {"Se1": -1.1, "Se2": -1.09, "Se3": -1.01}, "mean_basin_volumes_Å3": {"K": 21.2, "Fe": 12.9, "Ti": 10.4, "Se": 32.6}}, "structure": {"cell": {"a": 8.757, "b": 3.782, "c": 9.438, "beta": 112.94}, "sites": [["K", "2e", 0.2138, 0.25, 0.2465], ["Fe", "2e", 0.0756, 0.25, 0.5945], ["Ti", "2e", 0.6629, 0.25, 0.1415], ["Se", "2e", 0.1294, 0.25, 0.8635], ["Se", "2e", 0.5364, 0.25, 0.8483], ["Se", "2e", 0.7669, 0.25, 0.4531]], "relaxed_in": "r²SCAN", "starting_structure": "a calculated one from the Alexandria database"}, "ground_state": {"method": "r²SCAN", "program": "our DFT code", "energy_above_hull_meV_per_atom": 18, "magnetic_order": "ferrimagnetic", "kind_of_order_is_decided_in_this_method": false}, "notes_on_the_results": {"notes": ["The remaining notes are on the crystal's structure and ground state.", "The magnetic order is undecided, since the lowest states are too close to rank with confidence."]}, "run_times": {"this_property": ["Our DFT code, r²SCAN single point with Bader charges (12 atoms, 320 k-points, spin-polarised): 39 s on 16 vCPUs (AMD EPYC)."]}}